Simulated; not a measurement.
{"formula": "Ca2ZnN", "space_group": "Cmcm", "property": "relaxed structure and formation energy", "method": {"name": "r²SCAN", "program": "dft", "known_error": "On compounds other than oxides and halides in our tests, it missed measured formation enthalpies by 0.06 eV per atom and volumes by 1.6% on average. Its competing phases and elements may have used any of our builds. Put on one zero, their energies agreed within 0.13 meV per atom in nine of ten, but about one magnetic run in fifty ended in another state."}, "notes": ["A learned potential took the relaxation's first steps, and DFT finished it. No distortion of lower symmetry was looked for, except any that an order of spins or orbitals brings, so the crystal may be unstable against one.", "The hull is built from a list of measured and predicted phases of these elements, in the same method. Most of those were relaxed by a learned potential and then loosely by DFT, which in a few left the potential's cell as it was.", "The states at the Fermi level are averaged over about 0.1 eV.", "A label such as Ca1 counts that element's sites, in the structure's order.", "The formation energy is relative to fcc Ca, hcp Zn and N₂ molecules.", "Our list of phases has no other structure of this formula, so none was compared."], "values": {"formation_energy_eV_per_atom": -0.659, "energy_above_hull_meV_per_atom": 62, "cohesive_energy_eV_per_atom": 3.27, "band_gap_eV": 0.0, "states_at_fermi_level_per_eV_per_atom": 0.35, "unenhanced_sommerfeld_coefficient_mJ_per_K2_per_mol_of_atoms": 0.82, "density_g_per_cm3": 3.25, "volume_Å3_per_atom": 20.35, "magnetic_order": "none", "dimensions_of_bonding": 3, "is_polar": false, "nearest_neighbours_Å": {"Ca–N": 2.38, "Zn–Zn": 2.63}, "neighbours": {"Ca1": "2 N at 2.38 Å (96° apart), 6 Zn (2 at 3.19 and 4 at 3.40 Å) and 1 Ca at 3.25 Å", "Ca2": "4 N (2 at 2.43 and 2 at 2.45 Å) [CaN₄, with angles of 93, 97 and 160°]", "Zn": "2 Zn at 2.63 Å (133° apart) and 6 Ca (2 at 3.19 and 4 at 3.40 Å)", "N": "6 Ca (2 at 2.38, 2 at 2.43 and 2 at 2.45 Å) [NCa₆ octahedron, angles 83 to 97°]"}, "shortest_distances_of_other_pairs_Å": {"Ca–Ca": 3.23}, "lowest_mixture_of_other_formulas": [{"formula": "Ca2N", "space_group": "R-3m", "share_of_atoms": 0.614, "formation_energy_eV_per_atom": -0.897, "structure_is_from": "the Materials Project"}, {"formula": "CaZn5", "space_group": "P6/mmm", "share_of_atoms": 0.273, "formation_energy_eV_per_atom": -0.263, "structure_is_from": "the Materials Project"}, {"formula": "Ca2ZnN2", "space_group": "I4/mmm", "share_of_atoms": 0.114, "formation_energy_eV_per_atom": -0.869, "structure_is_from": "the Materials Project"}], "energy_above_that_mixture_meV_per_atom": 62}, "structure": {"cell": {"a": 3.532, "b": 19.088, "c": 4.829}, "sites": [["Ca", "4c", 0, 0.1117, 0.25], ["Ca", "4c", 0, 0.2822, 0.25], ["Zn", "4c", 0, 0.4728, 0.25], ["N", "4c", 0, 0.6951, 0.25]], "relaxed_in": "r²SCAN", "before_relaxation": {"source": "a calculated one, made by putting other elements into a structure from the Materials Project or the Crystallography Open Database and relaxing it with the learned potential PET-OMat", "space_group": "Cmcm", "cell": {"a": 3.559, "b": 19.271, "c": 4.862}, "sites": [["Ca", "4c", 0, 0.1128, 0.25], ["Ca", "4c", 0, 0.283, 0.25], ["Zn", "4c", 0, 0.4717, 0.25], ["N", "4c", 0, 0.6951, 0.25]]}}, "notes_on_the_results": {"notes": ["Through its 2 N, Ca1 shares an edge with 1 Ca, and corners with 8 Ca (Ca–N–Ca 96 to 179°). Through its 4 N, Ca2 shares edges with 5 Ca, and corners with 10 Ca (Ca–N–Ca 93 to 179°). That count leaves out Zn.", "No moments survive from a start with parallel spins."]}, "run_times": {"relaxation_and_ground_state": ["r²SCAN single point, 4 runs (8 atoms): from 7 s (200 k-points, light settings) to 21 s (60 k-points, spin-polarised) on 4 vCPUs, summing to 55 s.", "r²SCAN relaxation (8 atoms, 336 k-points, 6 steps): 23 s on 4 vCPUs (Intel Xeon 6975P-C).", "r²SCAN single point with band energies (8 atoms, 336 k-points, bands at 239 k-points): 12 s on 4 vCPUs (AMD EPYC).", "Together these used 6.0 vCPU-minutes."]}}